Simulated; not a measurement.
{"formula": "SrYRh6B4", "space_group": "Pmmm", "property": "plasma frequency and Fermi velocity", "method": {"name": "r²SCAN", "program": "The DFT code and BoltzTraP2 26.3.1", "known_error": "In our tests on 28 metals, its plasma frequencies missed the measured ones by 13% in the median and were mostly too high, most of all in the magnets Fe and FeSn, at 1.7 and 2.6 times the measured."}, "notes": ["BoltzTraP2 interpolated the bands from 572 irreducible k-points. The sums over the Fermi surface are at 300 K, without spin–orbit coupling. The plasma frequency is Drude's, unscreened. All electrons are taken to have one mean free path λ, which isn't calculated. Correlations that make electrons heavier are left out.", "These are the figures of the magnetic order that is given, and can change much with that order."], "caution": "The crystal's structure or ground state is in some doubt; see the notes after the results.", "structure": {"cell": {"a": 2.948, "b": 5.585, "c": 9.67}, "sites": [["Sr", "1a", 0, 0, 0], ["Y", "1g", 0, 0.5, 0.5], ["Rh", "1d", 0.5, 0, 0.5], ["Rh", "1f", 0.5, 0.5, 0], ["Rh", "4v", 0.5, 0.2551, 0.2574], ["B", "2q", 0, 0, 0.3325], ["B", "2r", 0, 0.5, 0.166]], "relaxed_in": "r²SCAN", "starting_structure": "a calculated one, made by putting other elements into a structure from the Materials Project or the Crystallography Open Database and relaxing it with the learned potential PET-OMat"}, "values": {"plasma_frequency_eV": 3.43, "rms_fermi_velocity_1e5_m_per_s": 4.27, "resistivity_times_mean_free_path_1e-16_ohm_m2": 19.8, "lowest_plasma_frequency_eV": 2.86, "highest_plasma_frequency_eV": 4.2, "resistivity_times_mean_free_path_along_best_axis_1e-16_ohm_m2": 13.7, "resistivity_times_mean_free_path_along_worst_axis_1e-16_ohm_m2": 25.9, "spin_polarisation_of_current_percent": 10}, "ground_state": {"method": "r²SCAN", "program": "dft", "energy_above_hull_meV_per_atom": 22, "magnetic_order": "ferromagnetic", "kind_of_order_is_decided_in_this_method": false}, "notes_on_the_results": {"notes": ["The plasma frequency is 4.20 eV along a, 3.07 along c and 2.86 along b, with a root mean square of 3.43.", "The resistivity times λ is 13.7 × 10⁻¹⁶ Ω m² along a, 25.2 along b and 25.9 along c, with a harmonic mean of 19.8.", "The mean plasma frequency is 2.54 eV for the majority spin and 2.30 eV for the minority spin, which add in squares. In these sums the two spins have 0.18 and 0.15 states per eV and atom, with root-mean-square velocities of 4.31 and 4.21 × 10⁵ m/s. With one relaxation time, the current's spin polarisation is 10%, in favour of the majority spin.", "The remaining notes are on the crystal's structure and ground state.", "The magnetic order is undecided, since no order with opposed spins was tried. DFT often gives a metal weak moments that the real one lacks, so this one's may not be real."]}, "run_times": {"this_property": ["r²SCAN single point with band energies, 6 runs (12 atoms, 546 k-points, spin-polarised): from 25 s (bands at 92 k-points) to 45 s (bands at 320 k-points) on 16 vCPUs (AMD EPYC), summing to 3.2 min.", "BoltzTraP2, band interpolation and Boltzmann transport, 3 runs (12 atoms, 18 bands): from 7 s (92 irreducible k-points) to 9 s (572 irreducible k-points) on 4 vCPUs (AMD EPYC), summing to 23 s.", "Together these used 52 vCPU-minutes."]}}